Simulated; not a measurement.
{"formula": "Li2In2SiSe6", "space_group": "Cc", "property": "the band gap in the modified Becke–Johnson potential, a semilocal stand-in for a hybrid", "method": {"name": "the mBJ potential, starting from the crystal as relaxed in r²SCAN+rVV10", "program": "VASP 6.6.1", "run_in": "mBJ", "in_general": "Tran and Blaha's potential (2009) is made for gaps. It is self-consistent on the ground state's structure and magnetic order, without spin–orbit coupling. In our tests against measured gaps, it erred by 0.2 eV without bias for 29 common s–p semiconductors, where r²SCAN was 0.55 too low. mBJ averaged 0.7 too low for wide-gap insulators, 0.4 for empty d shells and 1.3 for copper(I). Open d shells can be far off. VASP gives the potential and its levels, and our own scripts find the band edges.", "caveats": ["The authors of mBJ fitted its two parameters to the measured band gaps of 23 solids, and this crystal may have been among them."]}, "values": {"band_gap_in_mBJ_in_eV": 2.4, "excess_of_the_least_direct_gap_over_the_band_gap_in_mBJ_in_eV": 0}, "structure": {"cell": {"a": 12.67, "b": 7.368, "c": 12.614, "beta": 109.92}, "sites": [["Li", "4a", 0, 0.1016, 0], ["Li", "4a", 0.2102, 0.3007, 0.6654], ["In", "4a", 0.0222, 0.4035, 0.3127], ["In", "4a", 0.3441, 0.0674, 0.0095], ["Si", "4a", 0.2749, 0.2328, 0.2516], ["Se", "4a", 0.0178, 0.2544, 0.4978], ["Se", "4a", 0.1979, 0.2638, 0.0627], ["Se", "4a", 0.2044, 0.0191, 0.8029], ["Se", "4a", 0.2305, 0.4795, 0.335], ["Se", "4a", 0.3959, 0.2364, 0.6222], ["Se", "4a", 0.4635, 0.2485, 0.3021]], "relaxed_in": "r²SCAN+rVV10", "starting_structure": "a measured one from the Crystallography Open Database"}, "notes_on_the_results": {"notes": ["Band gap in mBJ, by VASP, on the structure that r²SCAN+rVV10 gave: 2.40 eV, direct, at Γ.", "The potential's strength c, which follows from the cell's mean of |∇ρ|/ρ, is 1.25. Becke and Johnson's own potential has c = 1.", "Band gap in r²SCAN+rVV10 itself, by our DFT code in the ground state: 1.95 eV, direct, at Γ."]}, "run_times": {"this_calculation": ["VASP, mBJ ground state and band-edge search (22 atoms, 24 k-points): 11 min on 16 vCPUs (AMD EPYC)."]}}